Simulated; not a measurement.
{"formula": "AuIn3Ga3Ge2", "space_group": "P-62m", "property": "orbital make-up of the electronic states", "method": {"name": "r²SCAN, with Löwdin's projections of the states", "program": "our DFT code", "known_error": "In our tests on 61 crystals, our DFT code and VASP agreed within 0.05 eV on a centre and 1 point on a share nine times in ten, but another choice of orbitals often changes a share by 10 to 60% of itself, and typically moves a centre by 0.1 eV, or by 0.3 for an early metal's d and 0.7 for a metal's p."}, "notes": ["Our DFT code projects the states on free atoms' orbitals, made orthogonal by Löwdin's method, and our own script averages over energy, so counts and shares are approximate.", "A shell's centre is the mean energy of the middle 80% of its filled states, over all its element's atoms, and its marks are the means around their 10% and 90% points. Its count includes its share of the bonds, so a formally empty shell has one too.", "Energies are from the Fermi level, and states are counted down to −12 eV, or −17 for In 5s, In 5p, Ga 4s, Ga 4p, Ge 4s and Ge 4p. A shell may have gaps between its marks, so its centre is a mean and needn't be a level. Weight in a distant band can pull a mark far out, and the centre too.", "Densities of states are of both spins, and are converged to about 5%, except beside narrow peaks and in dips. Those at the Fermi level are averaged over about 0.1 eV, so beside a steep edge they take in its tail.", "The rest of the states lies in shells that aren't named, such as most elements' outer s, or in no orbital, as between the atoms. Most metals' empty p shells aren't projected on, so their neighbours' counts and shares take in part of that weight.", "These states are calculated without spin–orbit coupling, which would split Au 5d and In 5p."], "structure": {"cell": {"a": 7.168, "c": 4.209}, "sites": [["Au", "1a", 0, 0, 0], ["In", "3f", 0.4011, 0, 0], ["Ga", "3g", 0.749, 0, 0.5], ["Ge", "2d", "1/3", "2/3", 0.5]], "relaxed_in": "r²SCAN", "starting_structure": "a calculated one from the Alexandria database"}, "values": {"filled_shells": {"Au 5d": {"electrons_per_atom": 9.5, "centre_eV": -5.52, "lower_mark_eV": -6.5, "upper_mark_eV": -3.9}, "In 5s": {"electrons_per_atom": 1.3, "centre_eV": -4.37, "lower_mark_eV": -8.7, "upper_mark_eV": -0.9}, "In 5p": {"electrons_per_atom": 1.5, "centre_eV": -4.51, "lower_mark_eV": -10.1, "upper_mark_eV": -0.7}, "Ga 4s": {"electrons_per_atom": 1.3, "centre_eV": -5.52, "lower_mark_eV": -9.9, "upper_mark_eV": -1.0}, "Ga 4p": {"electrons_per_atom": 1.9, "centre_eV": -4.34, "lower_mark_eV": -9.3, "upper_mark_eV": -0.8}, "Ge 4s": {"electrons_per_atom": 1.4, "centre_eV": -8.06, "lower_mark_eV": -10.9, "upper_mark_eV": -2.6}, "Ge 4p": {"electrons_per_atom": 2.7, "centre_eV": -3.45, "lower_mark_eV": -7.6, "upper_mark_eV": -0.7}}, "states_at_the_fermi_level_per_eV_per_atom": 0.34, "mean_states_per_eV_per_atom_in_ranges_from_the_fermi_level": {"−1.5 to 0 eV": 0.38, "−0.3 to 0 eV": 0.35, "0 to 0.3 eV": 0.38, "0 to 1.5 eV": 0.36}, "shares_at_the_fermi_level_percent": {"Ge 4p": 23, "Ga 4p": 22, "In 5p": 18, "Ga 4s": 13, "In 5s": 13, "Ge 4s": 4, "Au 5d": 3, "the rest": 4}, "states_at_the_fermi_level_per_eV_per_atom_of_its_element": {"Au 5d": 0.08, "In 5s": 0.13, "In 5p": 0.18, "Ga 4s": 0.13, "Ga 4p": 0.22, "Ge 4s": 0.066, "Ge 4p": 0.35}}, "ground_state": {"method": "r²SCAN", "program": "our DFT code", "energy_above_hull_meV_per_atom": 141, "magnetic_order": "none"}, "notes_on_the_results": {"notes": ["Within 1.5 eV of the Fermi level the density of states, per eV and atom and averaged over about 0.1 eV, is highest (0.44) at −1.05 eV. Within 1.5 eV of the Fermi level it is lowest (0.32) at −0.05 eV."]}, "run_times": {"this_property": ["Our DFT code, r²SCAN single point with density of states (9 atoms, 324 k-points, 1,936-point k-mesh for the density of states): 23 s on 16 vCPUs (AMD EPYC)."]}}